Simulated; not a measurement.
{"material": "CuAl on GaN(000-1)", "family": "contacts to nitride semiconductors", "design": {"semiconductor": "GaN", "face": "(000-1)", "contact": "CuAl"}, "name": "CuAl on GaN(000-1)", "semiconductor": "GaN", "semiconductor_face": "(000-1)", "contact": "CuAl", "contact_structure": "relaxed from COD 9017528", "contact_space_group": "C2/m", "spin": "none, so any magnetic order is left out", "terminating_element": null, "segregated_element": null, "method": "Periodic cells of alternating semiconductor and contact, each with two interfaces and its own orientation of the contact, which takes the strain. The learned potential PET-MAD chose each cell's endings and arrangement. Our DFT code then relaxed all but the semiconductor's middle in r²SCAN (PAW, 480 eV). A barrier joins r²SCAN's Fermi level to the bulk's HSE06 band edges through the electrostatic potential in that middle, with spin–orbit coupling in the valence edge. It is the named face's, and the interface energy is the mean of that face's and the opposite one's. The interface energy is against the bulk semiconductor and the strained contact, whose strain energy is the learned potential's, at the chemical potentials given, which are in the middle of any range that is left free, and against the pure element for any added atoms. That with no reservoir has each cell at the potentials that favour it least, of those that the two crystals allow. A relaxation has settled once its forces are under 0.12 eV/Å and the next step promises under 0.03 eV, or once they are under 0.35 eV/Å and two steps have gained under 0.03 eV.", "check_against_measurements": {"summary": "This method failed its comparison with measurements on such contacts. Against published electron barriers of 13 contacts on GaN and AlN, it was 1.16 eV off (root mean square), though studies of n-type and p-type layers differ by more than that among themselves. Within one study, the difference between two contacts was 1.00 eV off, which is worse than the 0.42 eV of predicting none. AlGaN₂, BN, most compounds and interface energies are unchecked. That comparison came before the search was made to favour stoichiometric faces, and a rerun of most of its cases was still worse than predicting none. The calculated gaps of GaN and AlN are 3.15 and 5.61 eV, against a measured 3.43 (Liu et al., MRS Proceedings) and 6.02 (Physical Review B 82, 075208, 2010). So these values are this method's, and aren't known to be a real contact's.", "properties": {}}, "notes": ["on this polar face the barrier is rough, as the potential's slope in the semiconductor's middle is followed in a straight line to the face", "every interface is clean and at 0 K; the search lets the outer 3 to 4 Å of each crystal mix, which for a reactive metal can take up most or all of the contact, as that may be only 11 Å thick", "the search is short and can miss the lowest arrangement, and the barriers have no image lowering or band bending", "the k-mesh is shifted to leave out the zone's centre, so states at a band's very edge aren't sampled; a negative barrier means that the Fermi level lies in the band, and its size is rough", "VASP supplied the band edges' small steps from the k-mesh to the true extrema, and the spin–orbit shift", "in choosing the cells, any more or less N than a stoichiometric face has was priced at whichever end of the semiconductor's range of chemical potentials favours it least", "the search could add or remove outer atoms, so the element that meets the contact needn't be the one that usually ends this face"], "caution": "Some of these results are doubtful; see the notes after them.", "electron_barrier_eV": 1.07, "hole_barrier_eV": 2.09, "hse06_band_gap_eV": 3.15, "interface_energy_J_per_m2": -0.17, "interface_energy_with_no_reservoir_J_per_m2": 0.78, "values_are": "means over the cells", "cells_without_a_result": 0, "barrier_standard_error_eV": 0.43, "barrier_standard_error_is": "from these cells' scatter", "chemical_potentials_against_the_elements_eV": {"Ga": -0.65, "N": -0.65, "Cu": -0.24, "Al": -0.24}, "cells": [{"contact_face": "(20-1)", "contact_strains_percent": [2.5, -5.9], "area_angstrom2": 70.4, "formula": "Al40Cu30Ga63N72", "electron_barrier_eV": 0.64, "hole_barrier_eV": 2.52, "interface_energy_J_per_m2": -0.29, "rough_electron_barrier_at_the_opposite_face_eV": 1.08, "depth_of_the_deepest_atom_whose_bonding_differs_from_the_bulks_angstrom": 5.5, "k_mesh": [4, 2, 1], "largest_force_eV_per_angstrom": 0.088, "relaxation_settled": true, "thickest_mixed_layer_angstrom": 0.8, "contact_atoms": 70, "contact_atoms_over_3.6_angstrom_from_the_semiconductors": 45, "structure_from_the_learned_potential": {"lattice_angstrom": [[-3.188, 5.523, 0.0], [-7.971, -8.284, 0.0], [3.973, 1.612, 35.907]], "species": ["Al", "Cu", "Al", "Cu", "Cu", "Al", "Al", "Al", "Al", "Cu", "Cu", "Cu", "Cu", "Cu", "Cu", "Al", "Al", "Al", "Al", "Al", "N", "N", "N", "N", "N", "N", "Al", "N", "Al", "N", "Al", "Al", "Al", "Ga", "N", "N", "Ga", "N", "Ga", "N", "Ga", "N", "N", "Ga", "Ga", "N", "Ga", "N", "Ga", "Ga", "Ga", "Ga", "Ga", "Ga", "Ga", "Ga", "Ga", "N", "N", "N", "N", "N", "N", "N", "N", "Ga", "Ga", "Ga", "Ga", "Ga", "Ga", "Ga", "Ga", "N", "N", "N", "N", "N", "N", "N", "N", "Ga", "Ga", "Ga", "Ga", "Ga", "Ga", "Ga", "Ga", "N", "N", "N", "N", "N", "N", "N", "N", "Ga", "Ga", "Ga", "Ga", "Ga", "Ga", "Ga", "Ga", "N", "N", "N", "N", "N", "N", "N", "N", "Ga", "Ga", "Ga", "Ga", "Ga", "Ga", "Ga", "Ga", "N", "N", "N", "N", "N", "N", "N", "N", "Ga", "Ga", "Ga", "Ga", "Ga", "Ga", "Ga", "Ga", "N", "N", "N", "N", "N", "N", "N", "N", "Ga", "Ga", "Al", "Ga", "Ga", "Ga", "Ga", "Ga", "N", "N", "N", "N", "N", "N", "N", "N", "Al", "Al", "Al", "Al", "Al", "Al", "Al", "Al", "Cu", "Cu", "Cu", "Cu", "Cu", "Cu", "Cu", "Al", "Al", "Cu", "Cu", "Al", "Al", "Al", "Al", "Cu", "Cu", "Cu", "Cu", "Cu", "Cu", "Al", "Al", "Al", "Al", "Al", "Al", "Al", "Al", "Al", "Cu", "Cu", "Cu", "Cu", "Cu", "Cu"], "cartesian_positions_angstrom": [[-9.475, -3.851, -15.166], [-9.66, -6.288, -14.9], [-7.009, -6.028, -14.872], [-6.995, -3.59, -14.645], [-4.226, -0.474, -14.696], [-1.661, -0.617, -14.85], [-4.612, -3.04, -14.636], [-6.745, -1.105, -14.5], [-4.386, 2.048, -14.61], [-8.747, -2.232, -13.545], [-8.029, -7.693, -13.524], [-6.128, 0.936, -13.462], [-3.078, 3.677, -13.383], [-5.376, -5.169, -13.15], [-2.935, -1.99, -13.213], [-8.465, -4.952, -12.965], [-2.647, 0.872, -12.978], [-3.73, 5.282, -11.179], [-6.945, -0.218, -11.219], [-8.573, -2.888, -11.121], [-2.249, 0.722, -11.159], [-8.518, -4.845, -11.071], [-3.744, -2.052, -11.241], [-5.398, -4.867, -10.982], [-5.411, 0.728, -10.556], [-6.985, -2.01, -10.587], [-5.283, -3.0, -10.678], [-3.85, 3.518, -10.51], [-5.331, 2.511, -11.131], [-10.165, -2.154, -10.393], [-3.74, -0.317, -10.539], [-10.136, -5.753, -10.509], [-6.954, -5.741, -10.411], [-6.869, -2.07, -8.536], [-5.2, -3.044, -8.774], [-10.073, -5.844, -8.67], [-5.266, 0.762, -8.484], [-3.666, -0.356, -8.683], [-3.74, 3.525, -8.442], [-6.868, -5.707, -8.422], [-10.019, -2.149, -8.369], [-5.183, 2.54, -7.627], [-8.346, -2.967, -7.641], [-5.194, -4.844, -8.286], [-3.832, -2.079, -7.772], [-6.776, -0.222, -7.7], [-2.271, 0.673, -7.753], [-0.403, -0.218, -7.593], [-8.593, -5.009, -7.717], [-8.014, -2.75, -5.641], [-6.434, -0.038, -5.629], [-4.835, 2.701, -5.592], [-6.394, -5.515, -5.203], [-4.737, -2.617, -5.576], [-3.136, 0.075, -5.51], [-9.505, -5.552, -5.532], [-0.087, -0.092, -5.598], [-9.617, -1.865, -4.974], [-4.789, -4.558, -4.96], [-3.124, -1.789, -4.819], [-7.939, -4.525, -4.832], [-6.436, -1.842, -4.936], [-4.848, 0.872, -4.933], [-3.197, 3.607, -4.936], [-1.516, 0.938, -4.79], [-9.565, -1.841, -2.917], [-4.783, -4.602, -2.917], [-3.188, -1.841, -2.917], [-7.971, -4.602, -2.917], [-6.377, -1.841, -2.917], [-4.783, 0.92, -2.917], [-3.188, 3.682, -2.917], [-1.594, 0.92, -2.917], [-7.971, -2.761, -2.277], [-6.377, 0.0, -2.277], [-4.783, 2.761, -2.277], [-6.377, -5.522, -2.277], [-4.783, -2.761, -2.277], [-3.188, 0.0, -2.277], [-9.565, -5.522, -2.277], [0.0, 0.0, -2.277], [-7.971, -2.761, -0.32], [-6.377, 0.0, -0.32], [-4.783, 2.761, -0.32], [-6.377, -5.522, -0.32], [-4.783, -2.761, -0.32], [-3.188, 0.0, -0.32], [-9.565, -5.522, -0.32], [0.0, 0.0, -0.32], [-9.565, -1.841, 0.32], [-4.783, -4.602, 0.32], [-3.188, -1.841, 0.32], [-7.971, -4.602, 0.32], [-6.377, -1.841, 0.32], [-4.783, 0.92, 0.32], [-3.188, 3.682, 0.32], [-1.594, 0.92, 0.32], [-9.565, -1.841, 2.277], [-4.783, -4.602, 2.277], [-3.188, -1.841, 2.277], [-7.971, -4.602, 2.277], [-6.377, -1.841, 2.277], [-4.783, 0.92, 2.277], [-3.188, 3.682, 2.277], [-1.594, 0.92, 2.277], [-7.971, -2.761, 2.917], [-6.377, 0.0, 2.917], [-4.783, 2.761, 2.917], [-6.377, -5.522, 2.917], [-4.783, -2.761, 2.917], [-3.188, 0.0, 2.917], [-9.565, -5.522, 2.917], [0.0, 0.0, 2.917], [-7.969, -2.757, 4.86], [-6.372, 0.009, 4.863], [-4.783, 2.764, 4.87], [-6.374, -5.521, 4.861], [-4.776, -2.754, 4.865], [-3.189, 0.006, 4.869], [-9.57, -5.526, 4.864], [-0.003, -0.003, 4.864], [-9.569, -1.843, 5.5], [-4.78, -4.596, 5.505], [-3.184, -1.831, 5.526], [-7.976, -4.603, 5.487], [-6.373, -1.833, 5.5], [-4.781, 0.925, 5.533], [-3.191, 3.68, 5.522], [-1.594, 0.918, 5.527], [-7.981, -4.605, 7.416], [-9.57, -1.851, 7.437], [-6.365, -1.821, 7.436], [-4.777, -4.592, 7.445], [-3.196, 3.673, 7.467], [-3.18, -1.816, 7.472], [-1.59, 0.912, 7.474], [-4.79, 0.928, 7.484], [-7.959, -2.764, 8.046], [-6.388, -5.523, 8.05], [-4.772, -2.746, 8.093], [-1.594, 2.758, 8.104], [-3.181, 5.508, 8.132], [-6.389, 0.006, 8.138], [-4.793, 2.768, 8.147], [-3.189, 0.024, 8.167], [-7.914, -2.767, 9.963], [-6.418, -5.524, 9.964], [-6.426, -0.003, 10.017], [-4.762, -2.722, 10.025], [-9.551, -5.531, 10.036], [-11.12, -2.806, 10.08], [-4.821, 2.758, 10.096], [-3.19, 0.056, 10.122], [-4.805, -4.607, 10.614], [-6.357, -1.791, 10.645], [-9.502, -1.833, 10.626], [-7.982, -4.582, 10.674], [-4.909, 0.898, 10.723], [-3.193, 3.619, 10.749], [-3.188, -1.788, 10.769], [-1.513, 0.926, 10.768], [-5.302, -4.509, 12.424], [-9.026, -1.794, 12.436], [-6.245, -2.005, 12.585], [-5.17, 0.642, 12.59], [-8.111, -4.366, 12.613], [-1.158, 1.184, 12.623], [-3.122, 3.361, 12.621], [-3.29, -1.558, 12.647], [-7.344, -0.324, 13.968], [-7.07, -6.108, 14.015], [-10.144, -3.162, 14.009], [-3.182, 0.925, 14.019], [-4.992, 2.533, 14.107], [-1.38, -0.686, 14.177], [-4.189, -3.301, 14.132], [-8.334, -2.152, 15.308], [-6.091, -4.241, 15.346], [-8.541, -4.589, 15.411], [-5.878, -1.801, 15.414], [-5.47, 0.589, 15.457], [-2.99, 3.146, 15.468], [-3.44, -1.278, 15.481], [-0.98, 1.303, 15.514], [-4.968, 2.56, 16.739], [-7.538, -0.263, 16.667], [-10.262, -3.068, 16.621], [-4.261, -3.274, 16.762], [-6.948, -6.085, 16.718], [-1.602, -0.546, 16.89], [-5.843, -1.825, 17.918], [-8.579, -4.669, 17.948], [-3.216, 0.949, 17.891], [-5.981, 0.949, 18.229], [-8.736, -1.876, 18.16], [-3.382, 3.639, 18.28], [-3.004, -1.843, 18.624], [-5.694, -4.596, 18.431], [-8.352, -7.365, 18.547], [-4.523, -0.33, 19.711], [-7.335, -3.218, 19.577], [-1.944, 2.351, 19.775], [-7.196, -0.637, 19.647], [-9.946, -3.385, 19.746], [-4.43, 2.142, 19.896]]}, "structure_relaxed_in_r2scan": {"lattice_angstrom": [[-3.188, 5.523, 0.0], [-7.971, -8.284, 0.0], [4.041, 1.645, 35.993]], "species": ["Al", "Cu", "Al", "Cu", "Cu", "Al", "Al", "Al", "Al", "Cu", "Cu", "Cu", "Cu", "Cu", "Cu", "Al", "Al", "Al", "Al", "Al", "N", "N", "N", "N", "N", "N", "Al", "N", "Al", "N", "Al", "Al", "Al", "Ga", "N", "N", "Ga", "N", "Ga", "N", "Ga", "N", "N", "Ga", "Ga", "N", "Ga", "N", "Ga", "Ga", "Ga", "Ga", "Ga", "Ga", "Ga", "Ga", "Ga", "N", "N", "N", "N", "N", "N", "N", "N", "Ga", "Ga", "Ga", "Ga", "Ga", "Ga", "Ga", "Ga", "N", "N", "N", "N", "N", "N", "N", "N", "Ga", "Ga", "Ga", "Ga", "Ga", "Ga", "Ga", "Ga", "N", "N", "N", "N", "N", "N", "N", "N", "Ga", "Ga", "Ga", "Ga", "Ga", "Ga", "Ga", "Ga", "N", "N", "N", "N", "N", "N", "N", "N", "Ga", "Ga", "Ga", "Ga", "Ga", "Ga", "Ga", "Ga", "N", "N", "N", "N", "N", "N", "N", "N", "Ga", "Ga", "Ga", "Ga", "Ga", "Ga", "Ga", "Ga", "N", "N", "N", "N", "N", "N", "N", "N", "Ga", "Ga", "Al", "Ga", "Ga", "Ga", "Ga", "Ga", "N", "N", "N", "N", "N", "N", "N", "N", "Al", "Al", "Al", "Al", "Al", "Al", "Al", "Al", "Cu", "Cu", "Cu", "Cu", "Cu", "Cu", "Cu", "Al", "Al", "Cu", "Cu", "Al", "Al", "Al", "Al", "Cu", "Cu", "Cu", "Cu", "Cu", "Cu", "Al", "Al", "Al", "Al", "Al", "Al", "Al", "Al", "Al", "Cu", "Cu", "Cu", "Cu", "Cu", "Cu"], "cartesian_positions_angstrom": [[-9.604, -3.805, -15.126], [-9.6, -6.253, -14.861], [-6.963, -6.111, -14.803], [-7.031, -3.624, -14.768], [-4.289, -0.58, -14.757], [-1.726, -0.669, -14.883], [-4.604, -3.129, -14.703], [-6.804, -1.118, -14.574], [-4.412, 1.942, -14.729], [-8.705, -2.26, -13.537], [-8.032, -7.841, -13.565], [-6.117, 0.879, -13.482], [-3.212, 3.537, -13.399], [-5.361, -5.17, -13.17], [-2.969, -2.066, -13.219], [-8.453, -4.842, -12.983], [-2.66, 0.832, -13.01], [-3.759, 5.265, -11.159], [-6.95, -0.217, -11.218], [-8.573, -2.886, -11.124], [-2.279, 0.71, -11.188], [-8.54, -4.86, -11.091], [-3.757, -2.065, -11.249], [-5.42, -4.873, -11.017], [-5.424, 0.723, -10.529], [-6.996, -2.003, -10.568], [-5.299, -3.012, -10.684], [-3.861, 3.504, -10.509], [-5.358, 2.506, -11.078], [-10.184, -2.16, -10.42], [-3.76, -0.334, -10.538], [-10.149, -5.774, -10.514], [-6.965, -5.743, -10.408], [-6.856, -2.078, -8.532], [-5.191, -3.066, -8.8], [-10.069, -5.888, -8.682], [-5.25, 0.737, -8.462], [-3.666, -0.399, -8.697], [-3.716, 3.497, -8.426], [-6.856, -5.725, -8.432], [-10.013, -2.17, -8.381], [-5.176, 2.524, -7.626], [-8.34, -2.971, -7.649], [-5.182, -4.855, -8.286], [-3.834, -2.109, -7.775], [-6.772, -0.236, -7.687], [-2.286, 0.636, -7.751], [-0.394, -0.24, -7.601], [-8.598, -5.033, -7.706], [-8.016, -2.758, -5.639], [-6.431, -0.042, -5.619], [-4.842, 2.7, -5.583], [-6.402, -5.513, -5.211], [-4.734, -2.607, -5.587], [-3.131, 0.09, -5.535], [-9.492, -5.546, -5.536], [-0.099, -0.093, -5.598], [-9.616, -1.864, -4.96], [-4.789, -4.564, -4.942], [-3.12, -1.781, -4.807], [-7.932, -4.517, -4.805], [-6.439, -1.843, -4.914], [-4.848, 0.877, -4.906], [-3.196, 3.611, -4.918], [-1.511, 0.945, -4.778], [-9.565, -1.841, -2.917], [-4.783, -4.602, -2.917], [-3.188, -1.841, -2.917], [-7.971, -4.602, -2.917], [-6.377, -1.841, -2.917], [-4.783, 0.92, -2.917], [-3.188, 3.682, -2.917], [-1.594, 0.92, -2.917], [-7.971, -2.761, -2.277], [-6.377, 0.0, -2.277], [-4.783, 2.761, -2.277], [-6.377, -5.522, -2.277], [-4.783, -2.761, -2.277], [-3.188, 0.0, -2.277], [-9.565, -5.522, -2.277], [0.0, 0.0, -2.277], [-7.971, -2.761, -0.32], [-6.377, 0.0, -0.32], [-4.783, 2.761, -0.32], [-6.377, -5.522, -0.32], [-4.783, -2.761, -0.32], [-3.188, 0.0, -0.32], [-9.565, -5.522, -0.32], [0.0, 0.0, -0.32], [-9.565, -1.841, 0.32], [-4.783, -4.602, 0.32], [-3.188, -1.841, 0.32], [-7.971, -4.602, 0.32], [-6.377, -1.841, 0.32], [-4.783, 0.92, 0.32], [-3.188, 3.682, 0.32], [-1.594, 0.92, 0.32], [-9.565, -1.841, 2.277], [-4.783, -4.602, 2.277], [-3.188, -1.841, 2.277], [-7.971, -4.602, 2.277], [-6.377, -1.841, 2.277], [-4.783, 0.92, 2.277], [-3.188, 3.682, 2.277], [-1.594, 0.92, 2.277], [-7.971, -2.761, 2.917], [-6.377, 0.0, 2.917], [-4.783, 2.761, 2.917], [-6.377, -5.522, 2.917], [-4.783, -2.761, 2.917], [-3.188, 0.0, 2.917], [-9.565, -5.522, 2.917], [0.0, 0.0, 2.917], [-7.973, -2.76, 4.863], [-6.377, 0.005, 4.866], [-4.789, 2.76, 4.872], [-6.379, -5.525, 4.863], [-4.782, -2.758, 4.868], [-3.194, 0.003, 4.872], [-9.574, -5.53, 4.867], [-0.007, -0.006, 4.866], [-9.572, -1.846, 5.496], [-4.785, -4.6, 5.503], [-3.19, -1.834, 5.519], [-7.978, -4.605, 5.484], [-6.377, -1.836, 5.499], [-4.788, 0.921, 5.529], [-3.195, 3.677, 5.514], [-1.597, 0.914, 5.52], [-7.984, -4.608, 7.422], [-9.573, -1.853, 7.441], [-6.37, -1.826, 7.444], [-4.785, -4.597, 7.451], [-3.202, 3.67, 7.467], [-3.186, -1.821, 7.474], [-1.594, 0.908, 7.476], [-4.799, 0.926, 7.49], [-7.963, -2.766, 8.04], [-6.394, -5.526, 8.049], [-4.777, -2.752, 8.085], [-1.599, 2.755, 8.086], [-3.182, 5.506, 8.119], [-6.399, 0.001, 8.136], [-4.798, 2.767, 8.132], [-3.196, 0.02, 8.149], [-7.919, -2.777, 9.971], [-6.428, -5.533, 9.98], [-6.439, -0.013, 10.032], [-4.775, -2.735, 10.032], [-9.559, -5.536, 10.029], [-11.126, -2.814, 10.082], [-4.83, 2.757, 10.098], [-3.204, 0.048, 10.118], [-4.824, -4.614, 10.628], [-6.365, -1.806, 10.646], [-9.504, -1.844, 10.633], [-7.991, -4.586, 10.665], [-4.917, 0.899, 10.703], [-3.202, 3.618, 10.729], [-3.198, -1.796, 10.75], [-1.525, 0.916, 10.732], [-5.313, -4.535, 12.455], [-9.029, -1.836, 12.455], [-6.184, -1.965, 12.607], [-5.172, 0.624, 12.583], [-8.2, -4.434, 12.624], [-1.208, 1.235, 12.599], [-3.075, 3.343, 12.614], [-3.317, -1.543, 12.64], [-7.35, -0.341, 13.985], [-6.997, -6.058, 14.008], [-10.157, -3.158, 14.053], [-3.197, 0.91, 13.974], [-4.99, 2.537, 14.073], [-1.389, -0.682, 14.124], [-4.207, -3.282, 14.138], [-8.299, -2.18, 15.312], [-6.109, -4.201, 15.366], [-8.534, -4.598, 15.47], [-5.874, -1.782, 15.499], [-5.458, 0.59, 15.426], [-2.965, 3.118, 15.432], [-3.435, -1.264, 15.459], [-0.937, 1.294, 15.445], [-4.946, 2.545, 16.713], [-7.54, -0.253, 16.65], [-10.237, -3.078, 16.635], [-4.259, -3.262, 16.774], [-6.919, -6.076, 16.721], [-1.578, -0.545, 16.847], [-5.844, -1.82, 17.994], [-8.522, -4.664, 17.995], [-3.191, 0.946, 17.921], [-5.962, 0.943, 18.252], [-8.706, -1.859, 18.191], [-3.35, 3.622, 18.272], [-2.976, -1.817, 18.6], [-5.682, -4.605, 18.49], [-8.338, -7.365, 18.557], [-4.501, -0.343, 19.739], [-7.305, -3.2, 19.627], [-1.938, 2.331, 19.786], [-7.203, -0.594, 19.713], [-9.913, -3.39, 19.752], [-4.444, 2.152, 19.896]]}}, {"contact_face": "(110)", "contact_strains_percent": [3.9, -6.9], "area_angstrom2": 35.2, "formula": "Al19Cu15Ga31N36", "electron_barrier_eV": 1.49, "hole_barrier_eV": 1.66, "interface_energy_J_per_m2": -0.05, "rough_electron_barrier_at_the_opposite_face_eV": 1.51, "depth_of_the_deepest_atom_whose_bonding_differs_from_the_bulks_angstrom": 5.2, "k_mesh": [6, 6, 1], "largest_force_eV_per_angstrom": 0.1, "relaxation_settled": true, "thickest_mixed_layer_angstrom": 0.8, "contact_atoms": 34, "contact_atoms_over_3.6_angstrom_from_the_semiconductors": 17, "structure_from_the_learned_potential": {"lattice_angstrom": [[6.377, 0.0, 0.0], [3.188, 5.523, 0.0], [-0.996, -1.696, 35.578]], "species": ["Al", "Cu", "Cu", "Cu", "Al", "Cu", "Al", "N", "N", "N", "N", "Al", "Al", "Al", "Ga", "N", "Ga", "N", "N", "Ga", "Ga", "N", "Ga", "Ga", "Ga", "Ga", "N", "N", "N", "N", "Ga", "Ga", "Ga", "Ga", "N", "N", "N", "N", "Ga", "Ga", "Ga", "Ga", "N", "N", "N", "N", "Ga", "Ga", "Ga", "Ga", "N", "N", "N", "N", "Ga", "Ga", "Ga", "Ga", "N", "N", "N", "N", "Ga", "Ga", "Ga", "Ga", "N", "N", "N", "N", "Ga", "Al", "Ga", "Ga", "N", "N", "N", "N", "Al", "Al", "Al", "Cu", "Cu", "Cu", "Cu", "Al", "Cu", "Al", "Al", "Al", "Cu", "Al", "Cu", "Cu", "Cu", "Al", "Cu", "Al", "Al", "Al", "Cu"], "cartesian_positions_angstrom": [[3.055, 2.622, -13.922], [5.414, 3.346, -14.082], [5.072, 0.956, -13.915], [3.552, 4.874, -13.261], [7.265, 4.467, -13.025], [1.032, 1.804, -13.014], [4.937, 3.457, -11.267], [6.612, 4.452, -11.22], [1.676, 1.666, -11.079], [3.428, 4.385, -10.511], [4.961, 1.686, -10.527], [0.076, 0.676, -11.055], [3.233, 0.734, -10.555], [1.681, 3.443, -10.466], [4.899, 1.57, -8.47], [6.3, 6.245, -8.677], [3.346, 4.315, -8.431], [7.914, 3.51, -8.611], [0.018, 0.548, -7.637], [1.677, 1.728, -7.787], [6.46, 4.517, -7.766], [4.812, 3.294, -7.608], [-0.023, 0.112, -5.596], [1.656, 2.678, -5.493], [3.246, -0.076, -5.501], [4.767, 2.869, -5.593], [4.766, 1.006, -4.926], [6.416, 3.591, -4.834], [1.626, 0.828, -4.831], [3.173, 3.768, -4.932], [4.783, 0.92, -2.917], [6.377, 3.682, -2.917], [1.594, 0.92, -2.917], [3.188, 3.682, -2.917], [0.0, 0.0, -2.277], [1.594, 2.761, -2.277], [3.188, 0.0, -2.277], [4.783, 2.761, -2.277], [0.0, 0.0, -0.32], [1.594, 2.761, -0.32], [3.188, 0.0, -0.32], [4.783, 2.761, -0.32], [4.783, 0.92, 0.32], [6.377, 3.682, 0.32], [1.594, 0.92, 0.32], [3.188, 3.682, 0.32], [4.783, 0.92, 2.277], [6.377, 3.682, 2.277], [1.594, 0.92, 2.277], [3.188, 3.682, 2.277], [0.0, 0.0, 2.917], [1.594, 2.761, 2.917], [3.188, 0.0, 2.917], [4.783, 2.761, 2.917], [-0.002, 0.001, 4.871], [1.6, 2.764, 4.872], [3.189, 0.002, 4.869], [4.783, 2.769, 4.869], [4.78, 0.927, 5.502], [6.381, 3.683, 5.506], [1.593, 0.92, 5.505], [3.19, 3.685, 5.519], [1.58, 0.917, 7.456], [6.389, 3.672, 7.456], [4.782, 0.942, 7.449], [3.192, 3.69, 7.483], [6.378, 5.522, 8.087], [4.799, 2.773, 8.109], [7.974, 2.746, 8.1], [-0.022, 0.021, 8.109], [6.388, 5.515, 10.013], [3.126, 5.502, 9.991], [4.769, 2.83, 10.082], [8.053, 2.749, 10.057], [3.197, 3.758, 10.594], [4.778, 0.948, 10.687], [6.448, 3.684, 10.727], [1.532, 0.839, 10.629], [4.603, 1.058, 12.555], [6.822, 3.738, 12.552], [1.36, 0.384, 12.402], [4.728, 3.282, 13.8], [8.976, 4.789, 13.76], [6.536, 1.632, 14.049], [5.504, 5.474, 14.524], [7.13, 3.761, 15.195], [2.511, 2.317, 13.87], [4.464, 1.183, 15.414], [3.721, 4.026, 15.92], [1.103, 1.298, 16.309], [6.118, 5.205, 16.956], [7.919, 3.661, 17.76], [3.486, 2.082, 17.577], [5.422, 0.535, 17.709], [4.04, 4.457, 18.35], [5.588, 2.666, 19.077], [7.678, 1.374, 18.766], [6.52, 5.516, 19.381], [2.871, 2.874, 19.945], [9.214, 5.65, 20.226], [4.829, 4.125, 20.955]]}, "structure_relaxed_in_r2scan": {"lattice_angstrom": [[6.377, 0.0, 0.0], [3.188, 5.523, 0.0], [-0.884, -1.885, 35.614]], "species": ["Al", "Cu", "Cu", "Cu", "Al", "Cu", "Al", "N", "N", "N", "N", "Al", "Al", "Al", "Ga", "N", "Ga", "N", "N", "Ga", "Ga", "N", "Ga", "Ga", "Ga", "Ga", "N", "N", "N", "N", "Ga", "Ga", "Ga", "Ga", "N", "N", "N", "N", "Ga", "Ga", "Ga", "Ga", "N", "N", "N", "N", "Ga", "Ga", "Ga", "Ga", "N", "N", "N", "N", "Ga", "Ga", "Ga", "Ga", "N", "N", "N", "N", "Ga", "Ga", "Ga", "Ga", "N", "N", "N", "N", "Ga", "Al", "Ga", "Ga", "N", "N", "N", "N", "Al", "Al", "Al", "Cu", "Cu", "Cu", "Cu", "Al", "Cu", "Al", "Al", "Al", "Cu", "Al", "Cu", "Cu", "Cu", "Al", "Cu", "Al", "Al", "Al", "Cu"], "cartesian_positions_angstrom": [[3.059, 2.585, -13.864], [5.379, 3.318, -14.178], [5.032, 0.902, -14.032], [3.503, 4.857, -13.281], [7.22, 4.412, -13.044], [0.996, 1.76, -13.028], [4.944, 3.45, -11.218], [6.61, 4.455, -11.221], [1.667, 1.669, -11.075], [3.423, 4.367, -10.492], [4.969, 1.673, -10.524], [0.092, 0.662, -11.015], [3.23, 0.733, -10.561], [1.668, 3.441, -10.448], [4.878, 1.558, -8.46], [6.28, 6.245, -8.7], [3.324, 4.3, -8.402], [7.891, 3.498, -8.584], [0.002, 0.545, -7.638], [1.662, 1.702, -7.795], [6.436, 4.53, -7.763], [4.8, 3.29, -7.615], [-0.03, 0.116, -5.587], [1.657, 2.673, -5.468], [3.249, -0.07, -5.518], [4.772, 2.87, -5.592], [4.769, 1.009, -4.909], [6.421, 3.592, -4.837], [1.621, 0.824, -4.828], [3.178, 3.765, -4.926], [4.783, 0.92, -2.917], [6.377, 3.682, -2.917], [1.594, 0.92, -2.917], [3.188, 3.682, -2.917], [0.0, 0.0, -2.277], [1.594, 2.761, -2.277], [3.188, 0.0, -2.277], [4.783, 2.761, -2.277], [0.0, 0.0, -0.32], [1.594, 2.761, -0.32], [3.188, 0.0, -0.32], [4.783, 2.761, -0.32], [4.783, 0.92, 0.32], [6.377, 3.682, 0.32], [1.594, 0.92, 0.32], [3.188, 3.682, 0.32], [4.783, 0.92, 2.277], [6.377, 3.682, 2.277], [1.594, 0.92, 2.277], [3.188, 3.682, 2.277], [0.0, 0.0, 2.917], [1.594, 2.761, 2.917], [3.188, 0.0, 2.917], [4.783, 2.761, 2.917], [-0.011, 0.004, 4.87], [1.591, 2.768, 4.873], [3.18, 0.008, 4.868], [4.774, 2.774, 4.87], [4.771, 0.933, 5.503], [6.372, 3.691, 5.504], [1.582, 0.923, 5.506], [3.181, 3.691, 5.522], [1.554, 0.923, 7.455], [6.368, 3.685, 7.454], [4.761, 0.951, 7.45], [3.171, 3.697, 7.489], [6.355, 5.537, 8.084], [4.782, 2.783, 8.108], [7.95, 2.753, 8.09], [-0.048, 0.028, 8.12], [6.349, 5.543, 10.014], [3.094, 5.505, 10.012], [4.751, 2.847, 10.082], [8.015, 2.753, 10.047], [3.164, 3.75, 10.582], [4.743, 0.967, 10.716], [6.432, 3.717, 10.715], [1.491, 0.852, 10.644], [4.563, 1.146, 12.587], [6.812, 3.803, 12.539], [1.295, 0.488, 12.446], [4.665, 3.534, 13.767], [8.955, 4.947, 13.886], [6.449, 1.841, 13.986], [6.004, 5.585, 14.199], [7.205, 3.795, 15.247], [2.493, 2.457, 13.856], [4.531, 1.32, 15.433], [3.652, 3.973, 15.99], [1.206, 1.25, 16.072], [6.128, 5.217, 16.901], [7.886, 3.548, 17.793], [3.555, 2.007, 17.59], [5.501, 0.375, 17.621], [4.167, 4.294, 18.391], [5.572, 2.401, 19.177], [7.691, 1.22, 18.594], [6.61, 5.498, 19.343], [2.844, 2.712, 19.946], [9.315, 5.468, 20.219], [4.854, 3.928, 21.009]]}}], "notes_on_the_results": {"notes": ["in cells 1 and 2 one or more of the contact's atoms have at least four N neighbours, as in their nitride, which the mixed layer's thickness can miss; the barrier is that of this reacted interface", "in cells 1 and 2 the two interfaces together hold much more N than the semiconductor's formula gives, as the search could add and remove atoms; a real contact with less N to draw on could have another barrier", "a negative interface energy may mean that the two crystals gain by reacting, or may come from where a free chemical potential was put in its range. The barrier is that of the arrangements found, and another search could give a different one", "the search could add or remove atoms at the chemical potentials given, as if from a reservoir, and the interface energy includes what that gained; had the two crystals been their only source, with pure elements left over, the same cells would give 0.78 J/m², or less if those elements reacted in turn"]}, "run_times": ["structure search with the learned potential PET-MAD, 4 runs (101 to 224 atoms): 735 to 1,677 s each on 16 vCPUs (AMD EPYC).", "r²SCAN relaxation in our DFT code, 2 runs (101 to 205 atoms): 88 to 318 s each on 16 vCPUs (AMD EPYC).", "r²SCAN single point in our DFT code (205 atoms): 1,096 s on 16 vCPUs (AMD EPYC).", "r²SCAN single point in our DFT code (101 atoms): 147 s on 16 vCPUs (AMD EPYC)."]}